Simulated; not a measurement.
{"formula": "Cs2Yb2BiAs", "space_group": "P4mm", "property": "orbital make-up of the electronic states", "method": {"name": "r²SCAN+rVV10, with Löwdin's projections of the states", "program": "our DFT code", "known_error": "In our tests on 61 crystals, our DFT code and VASP agreed within 0.05 eV on a centre and 1 point on a share nine times in ten, but another choice of orbitals often changes a share by 10 to 60% of itself, and typically moves a centre by 0.1 eV, or by 0.3 for an early metal's d and 0.7 for a metal's p."}, "notes": ["Our DFT code projects the states on free atoms' orbitals, made orthogonal by Löwdin's method, and our own script averages over energy, so counts and shares are approximate.", "A shell's centre is the mean energy of the middle 80% of its filled states, over all its element's atoms, and its marks are the means around their 10% and 90% points. Its count includes its share of the bonds, so a formally empty shell has one too.", "Energies are from the valence-band top, and states are counted down to −12 eV, or −17 for Cs 5p, Yb 5d, Bi 6s, Bi 6p, As 4s and As 4p. A shell may have gaps between its marks, so its centre is a mean and needn't be a level. Weight in a distant band can pull a mark far out, and the centre too.", "The shares of the highest filled and the lowest empty state are means over any states that are degenerate with them. Those within 0.3 eV can differ, since a flatter band nearby can outweigh that state.", "The empty d shell of Cs isn't projected on, so the other atoms' shares take in part of that weight.", "The d shell of Yb is wide enough to take in part of the neighbours' states, so its weight in the filled states can be too high.", "These states are calculated without spin–orbit coupling, which would split Bi 6p, Cs 5p and Yb 4f, and could mix or swap the make-up of the band edges.", "The remaining notes are on the crystal's structure and ground state.", "r²SCAN binds trivalent Yb too weakly, by about 0.6 eV for each Yb atom beyond its usual error, and divalent YbCl₂ by 0.4, in our tests against measurement.", "r²SCAN puts ytterbium's filled 4f states too high, so the real gap may be much wider than r²SCAN's.", "With spin–orbit coupling a gap in r²SCAN+rVV10 is usually too narrow, so it needn't be nearer the real one than the gap without."], "caution": "Some of these results are doubtful; see the notes after them.", "structure": {"cell": {"a": 5.222, "c": 8.666}, "sites": [["Cs", "1a", 0, 0, 0], ["Cs", "1b", 0.5, 0.5, 0.2586], ["Yb", "2c", 0.5, 0, 0.6509], ["Bi", "1a", 0, 0, 0.4421], ["As", "1b", 0.5, 0.5, 0.8087]], "relaxed_in": "r²SCAN+rVV10", "starting_structure": "a calculated one from the Open Quantum Materials Database"}, "values": {"filled_shells": {"Cs 5p": {"electrons_per_atom": 5.9, "centre_eV": -10.83, "lower_mark_eV": -11.3, "upper_mark_eV": -10.4}, "Yb 5d": {"electrons_per_atom": 1.5, "centre_eV": null, "lower_mark_eV": null, "upper_mark_eV": -1.6}, "Yb 4f": {"electrons_per_atom": 13.9, "centre_eV": -0.07, "lower_mark_eV": -0.1, "upper_mark_eV": 0.0}, "Bi 6s": {"electrons_per_atom": 1.6, "centre_eV": -10.82, "lower_mark_eV": -11.5, "upper_mark_eV": -10.0}, "Bi 6p": {"electrons_per_atom": 4.1, "centre_eV": -2.2, "lower_mark_eV": -3.4, "upper_mark_eV": -1.8}, "As 4s": {"electrons_per_atom": 1.5, "centre_eV": -10.56, "lower_mark_eV": -11.3, "upper_mark_eV": -10.2}, "As 4p": {"electrons_per_atom": 4.2, "centre_eV": -2.5, "lower_mark_eV": -3.5, "upper_mark_eV": -2.0}}, "shares_within_0.3_eV_of_the_valence_band_top_percent": {"Yb 4f": 98, "Yb 5d": 1, "the rest": 1}, "shares_within_0.3_eV_of_the_conduction_band_bottom_percent": {"Yb 5d": 31, "Yb 4f": 8, "Bi 6s": 2, "As 4s": 1, "Bi 6p": 1, "As 4p": 1, "the rest": 56}, "shares_of_the_highest_filled_state_percent": {"Yb 4f": 98, "As 4p": 1, "Bi 6p": 1}, "shares_of_the_lowest_empty_state_percent": {"Yb 5d": 41, "Yb 4f": 1, "the rest": 58}}, "ground_state": {"method": "r²SCAN+rVV10", "program": "our DFT code", "energy_above_hull_meV_per_atom": 69, "magnetic_order": "none"}, "notes_on_the_results": {"notes": ["Part of Yb 5d lies far down, among the s bands, which pull its lower mark down to −10.9 eV, and can pull its centre too, which comes out at −3.95 eV, so neither is given as a value.", "The highest energy at which Cs 5p holds most of the states is −10.26 eV, and the next band begins 6.55 eV above that.", "The rest of the states lies in shells that aren't named, such as most elements' outer s, or in no orbital, as between the atoms. At the conduction-band bottom it is so large that the named shells are a poor description. Most metals' empty p shells aren't projected on, so their neighbours' counts and shares take in part of that weight.", "The remaining notes are on the crystal's structure and ground state.", "Spin–orbit coupling takes the ground state's density of states at the Fermi level from 0.00 to 10.88 per eV per atom."]}, "run_times": {"this_property": ["Our DFT code, r²SCAN+rVV10 single point with density of states (6 atoms, 144 k-points, 847-point k-mesh for the density of states): 14 s on 16 vCPUs (AMD EPYC)."]}}